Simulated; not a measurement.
{"formula": "Rb5AgAs2", "space_group": "P6_3/mmc", "property": "orbital make-up of the electronic states", "method": {"name": "r²SCAN+rVV10, with Löwdin's projections of the states", "program": "our DFT code", "known_error": "In our tests on 61 crystals, our DFT code and VASP agreed within 0.05 eV on a centre and 1 point on a share nine times in ten, but another choice of orbitals often changes a share by 10 to 60% of itself, and typically moves a centre by 0.1 eV, or by 0.3 for an early metal's d and 0.7 for a metal's p."}, "notes": ["Our DFT code projects the states on free atoms' orbitals, made orthogonal by Löwdin's method, and our own script averages over energy, so counts and shares are approximate.", "A shell's centre is the mean energy of the middle 80% of its filled states, over all its element's atoms, and its marks are the means around their 10% and 90% points. Its count includes its share of the bonds, so a formally empty shell has one too.", "Energies are from the valence-band top, and states are counted down to −12 eV, or −17 for Rb 4p, As 4s and As 4p. A shell may have gaps between its marks, so its centre is a mean and needn't be a level. Weight in a distant band can pull a mark far out, and the centre too.", "The shares of the highest filled and the lowest empty state are means over any states that are degenerate with them. Those within 0.3 eV can differ, since a flatter band nearby can outweigh that state.", "These states are calculated without spin–orbit coupling, which would split Rb 4p."], "caution": "Some of these results are doubtful; see the notes after them.", "structure": {"cell": {"a": 5.965, "c": 19.767}, "sites": [["Rb", "2c", "1/3", "2/3", 0.25], ["Rb", "4e", 0, 0, 0.1462], ["Rb", "4f", "1/3", "2/3", 0.0501], ["Ag", "2d", "1/3", "2/3", 0.75], ["As", "4f", "1/3", "2/3", 0.6232]], "relaxed_in": "r²SCAN+rVV10", "starting_structure": "a calculated one, made by putting other elements into a structure from the Materials Project or the Crystallography Open Database and relaxing it with the learned potential PET-OMat"}, "values": {"filled_shells": {"Rb 4p": {"electrons_per_atom": 6.0, "centre_eV": -12.38, "lower_mark_eV": -12.9, "upper_mark_eV": -12.1}, "Ag 4d": {"electrons_per_atom": 9.8, "centre_eV": -4.19, "lower_mark_eV": -4.4, "upper_mark_eV": -3.9}, "As 4s": {"electrons_per_atom": 1.8, "centre_eV": -9.17, "lower_mark_eV": -9.5, "upper_mark_eV": -7.9}, "As 4p": {"electrons_per_atom": 4.6, "centre_eV": -0.81, "lower_mark_eV": -2.5, "upper_mark_eV": -0.2}}, "shares_within_0.3_eV_of_the_valence_band_top_percent": {"As 4p": 85, "Ag 4d": 5, "the rest": 10}, "shares_within_0.3_eV_of_the_conduction_band_bottom_percent": {"As 4s": 16, "As 4p": 11, "Ag 4d": 3, "the rest": 70}, "shares_of_the_highest_filled_state_percent": {"As 4p": 90, "Ag 4d": 5, "the rest": 6}, "shares_of_the_lowest_empty_state_percent": {"As 4s": 19, "Ag 4d": 3, "As 4p": 2, "the rest": 76}}, "ground_state": {"method": "r²SCAN+rVV10", "program": "our DFT code", "energy_above_hull_meV_per_atom": 6, "magnetic_order": "none"}, "notes_on_the_results": {"notes": ["The highest energy at which Rb 4p holds most of the states is −12.02 eV, and the next band begins 2.45 eV above that.", "The rest of the states lies in shells that aren't named, such as most elements' outer s, or in no orbital, as between the atoms. At the conduction-band bottom it is so large that the named shells are a poor description. Most metals' empty p shells aren't projected on, so their neighbours' counts and shares take in part of that weight.", "The remaining notes are on the crystal's structure and ground state.", "The crystal lies 6 meV per atom above another structure of this formula, one from Alexandria in space group R-3m.", "In r²SCAN+rVV10, a gap as narrow as this crystal's is often half the real one, or less."]}, "run_times": {"this_property": ["Our DFT code, r²SCAN+rVV10 single point with density of states (16 atoms, 108 k-points, 363-point k-mesh for the density of states): 27 s on 16 vCPUs (Intel Xeon)."]}}